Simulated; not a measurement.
{"formula": "Ti4Zn3", "space_group": "P6/mmm", "property": "orbital make-up of the electronic states", "method": {"name": "r²SCAN, with Löwdin's projections of the states", "program": "our DFT code", "known_error": "In our tests on 61 crystals, our DFT code and VASP agreed within 0.05 eV on a centre and 1 point on a share nine times in ten, but another choice of orbitals often changes a share by 10 to 60% of itself, and typically moves a centre by 0.1 eV, or by 0.3 for an early metal's d and 0.7 for a metal's p."}, "notes": ["Our DFT code projects the states on free atoms' orbitals, made orthogonal by Löwdin's method, and our own script averages over energy, so counts and shares are approximate.", "A shell's centre is the mean energy of the middle 80% of its filled states, over all its element's atoms, and its marks are the means around their 10% and 90% points. Its count includes its share of the bonds, so a formally empty shell has one too.", "In our tests against measurement (in arXiv:1505.05245 and arXiv:2007.11150), r²SCAN put the d states of Zn and Cd 1.6 to 3.2 eV too high.", "Energies are from the Fermi level, and states are counted down to −17 eV. A shell may have gaps between its marks, so its centre is a mean and needn't be a level. Weight in a distant band can pull a mark far out, and the centre too.", "Densities of states are of both spins, and are converged to about 5%, except beside narrow peaks and in dips. Those at the Fermi level are averaged over about 0.1 eV, so beside a steep edge they take in its tail.", "The rest of the states lies in shells that aren't named, such as most elements' outer s, or in no orbital, as between the atoms. Most metals' empty p shells aren't projected on, so their neighbours' counts and shares take in part of that weight.", "The remaining notes are on the crystal's structure and ground state.", "r²SCAN can give a metal moments that are too large, or that the real one lacks, and can choose the wrong order."], "structure": {"cell": {"a": 5.046, "c": 4.892}, "sites": [["Ti", "2c", "1/3", "2/3", 0], ["Ti", "2e", 0, 0, 0.2339], ["Zn", "3g", 0.5, 0, 0.5]], "relaxed_in": "r²SCAN", "starting_structure": "a guess, made by putting other elements into another crystal's structure, and relaxing or resizing it with learned potentials"}, "values": {"filled_shells": {"Ti 3d": {"electrons_per_atom": 3.1, "centre_eV": -1.02, "lower_mark_eV": -3.2, "upper_mark_eV": -0.2}, "Zn 3d": {"electrons_per_atom": 9.9, "centre_eV": -7.27, "lower_mark_eV": -7.8, "upper_mark_eV": -6.8}}, "states_at_the_fermi_level_per_eV_per_atom": 0.84, "mean_states_per_eV_per_atom_in_ranges_from_the_fermi_level": {"−1.5 to 0 eV": 1.1, "−0.3 to 0 eV": 0.95, "0 to 0.3 eV": 0.87, "0 to 1.5 eV": 0.71}, "shares_at_the_fermi_level_percent": {"Ti 3d": 82, "Zn 3d": 1, "the rest": 17}, "states_at_the_fermi_level_per_eV_per_atom_of_its_element": {"Ti 3d": 1.21, "Zn 3d": 0.018}}, "ground_state": {"method": "r²SCAN", "program": "our DFT code", "energy_above_hull_meV_per_atom": 27, "magnetic_order": "ferromagnetic"}, "notes_on_the_results": {"notes": ["Within 1.5 eV of the Fermi level the density of states, per eV and atom and averaged over about 0.1 eV, is highest (1.58) at −0.65 eV. It stays above half of that from −1.03 to +0.33 eV. Within 1.5 eV of the Fermi level it is lowest (0.43) at +1.00 eV."]}, "run_times": {"this_property": ["Our DFT code, r²SCAN single point with density of states, 2 runs (7 atoms, 3,150-point k-mesh for the density of states, spin-polarised): 19 s (448 k-points) and 32 s (1,584 k-points) on 16 vCPUs (AMD EPYC)."]}}